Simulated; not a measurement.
{"formula": "CrCo4Ni", "space_group": "P4/mmm", "property": "Bader charges", "method": {"name": "r²SCAN, with Bader's analysis of the density", "program": "our DFT code", "known_error": "In our tests on over 100 crystals, our DFT code's and VASP's mean charges of an element differed by 0.01 e in the median, and by about 0.3 e at most, in perchlorates, where our DFT code's match a calculation with all the electrons."}, "notes": ["Sites are numbered by element in the order of the structure's list, and are given only where an element's atoms differ by 0.05 e or more.", "A Bader charge is not an oxidation state: in a salt it's usually smaller, and in an alloy it also counts how the atoms share the space.", "Our own script averages the atoms' charges, and gives any maximum of the density on a bond between two like atoms of a non-metal or metalloid to those atoms.", "Electrons between the atoms, as in an electride, count as an atom's unless the density has a maximum there.", "The remaining notes are on the crystal's structure and ground state.", "r²SCAN puts the magnetic metals Cr, Fe and Co too low in energy beside many of their compounds, so one that has been made can seem unstable, most of all where that element is among its competing phases.", "r²SCAN can give a metal moments that are too large, or that the real one lacks, and can choose the wrong order."], "caution": "The crystal's structure or ground state is in some doubt; see the notes after the results.", "values": {"mean_charges_e": {"Cr": 0.44, "Co": -0.08, "Ni": -0.14}, "charges_of_unlike_sites_e": {"Co1": 0.08, "Co2": -0.23}, "mean_basin_volumes_Å3": {"Cr": 10.4, "Co": 10.9, "Ni": 10.9}}, "structure": {"cell": {"a": 2.462, "c": 10.683}, "sites": [["Cr", "1a", 0, 0, 0], ["Co", "2g", 0, 0, 0.3342], ["Co", "2h", 0.5, 0.5, 0.173], ["Ni", "1d", 0.5, 0.5, 0.5]], "relaxed_in": "r²SCAN", "starting_structure": "a calculated one from the Alexandria database"}, "ground_state": {"method": "r²SCAN", "program": "our DFT code", "energy_above_hull_meV_per_atom": 148, "magnetic_order": "ferromagnetic", "kind_of_order_is_decided_in_this_method": false}, "notes_on_the_results": {"notes": ["The remaining notes are on the crystal's structure and ground state.", "The magnetic order is undecided, since the lowest states are too close to rank with confidence."]}, "run_times": {"this_property": ["Our DFT code, r²SCAN single point with Bader charges (6 atoms, 1,568 k-points, spin-polarised): 71 s on 4 vCPUs (AMD EPYC)."]}}